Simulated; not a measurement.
{"formula": "Cr4GaAl", "space_group": "P4/mmm", "property": "magnetocrystalline anisotropy and orbital moments", "method": {"name": "r²SCAN with spin–orbit coupling, in the projected form, by second variation, summed by tetrahedra", "program": "dft", "known_error": "On 20 ferromagnetic metals in our tests, given their measured structures and orders, it had the measured easy direction for 16 and the anisotropy constant within a factor of two for 10, but another order can reverse its sign. r²SCAN has no unique form for spins that can tilt. On 60 random magnets with small cells, in the DFT code but with smearing, older PAW data and coarser k-meshes, the spin–orbit part in its multicollinear form, which we trust less, differed from the projected form's by a median of 21%, and had the other sign for 6. In the projected form, second variation came within 10% of self-consistent runs for 56 of the 58 of those that had both."}, "notes": ["The anisotropy is for 0 K, and includes the dipolar energy. We haven't tested the orbital moments against measurements.", "The remaining notes are on the crystal's structure and ground state.", "r²SCAN can give a metal moments that are too large, or that the real one lacks, and can choose the wrong order."], "structure": {"cell": {"a": 3.02, "c": 8.821}, "sites": [["Cr", "2g", 0, 0, 0.3258], ["Cr", "2h", 0.5, 0.5, 0.1733], ["Ga", "1a", 0, 0, 0], ["Al", "1d", 0.5, 0.5, 0.5]], "relaxed_in": "r²SCAN", "starting_structure": "a calculated one from the Open Quantum Materials Database"}, "values": {"anisotropy_constant_MJ_per_m3": 0.055, "anisotropy_energy_meV_per_magnetic_atom": 0.0069, "easy_axis": "c", "direction_is_clear_of_the_k_point_error": true, "orbital_moments_μB": {"spins along c": {"Cr1": -0.008, "Cr2": -0.011}, "spins along a": {"Cr1": -0.006, "Cr2": -0.009}}}, "ground_state": {"method": "r²SCAN", "program": "dft", "energy_above_hull_meV_per_atom": null, "magnetic_order": "ferrimagnetic"}, "notes_on_the_results": {"notes": ["In the calculated order, spins are opposed in all of the Cr1–Cr2 pairs at 2.52 Å and in none of the Cr1–Cr1 pairs at 3.02 Å. An element's sites are numbered as they come in the structure. The real crystal's pattern can be another.", "Spin–orbit coupling is added to the collinear state by second variation. In r²SCAN the spin moments within atomic spheres are Cr1 −2.43, Cr2 2.49, Ga −0.10, Al 0.08 μB.", "The easy axis is c. Spins at right angles to it, along a, cost 0.0069 meV per magnetic atom more, so K = 0.055 MJ/m³, to within about 0.005 from the k-points and how they are summed.", "In meV per magnetic atom, the energy along a less that along c is made of +0.0366 from spin–orbit coupling in second variation with smearing, +0.0006 from removing the smearing and −0.0302 from the dipolar fields between the atoms (without a sample's shape). Half the change in each element's spin–orbit energy is Cr +0.0391, Ga −0.0018, Al −0.0003. That splits what two elements cause together equally between them, and would add up to the first part if second order were exact.", "Orbital moments are means over a site's atoms, projected on orthogonalised (Löwdin) atomic orbitals, in second variation, and positive where parallel to the atom's spin.", "The dipolar part is summed over the spin density of the run without spin–orbit coupling. It leaves out each atom's field on itself, taking an atom to be all the points that lie nearest to it. With touching spheres as the atoms, it would be −0.0292 meV per magnetic atom, in place of −0.0302.", "In its projected form, r²SCAN sees the spin density only along the direction that is being tested, so a tilt of the spins away from that direction has no exchange field.", "The finest k-mesh has 3,456 points. The directions' energies are summed on it by tetrahedra, which have no smearing but converge more slowly with the k-mesh. The density, the spin and orbital moments and the elements' shares have a Gaussian smearing of 0.1 eV. The PAW data and the cutoff, of 528 eV, are the defaults of the DFT code.", "The remaining notes are on the crystal's structure and ground state.", "The energy above the hull isn't given."]}, "run_times": {"this_property": ["r²SCAN single point (6 atoms, 432 k-points, spin-polarised): 13 s on 4 vCPUs (Intel Xeon).", "NumPy and SciPy, dipolar sum over the spin density: 3 s on 4 vCPUs (Intel Xeon).", "r²SCAN single point with force-theorem magnetic anisotropy, continued from the converged state (6 atoms, 432 k-points, 3,456-point k-mesh for the non-self-consistent bands, spin-polarised): 96 s on 4 vCPUs (Intel Xeon).", "Together these used 7.5 vCPU-minutes."]}}